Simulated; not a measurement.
{"formula": "C15H9F5N2O", "space_group": "P-1", "property": "relaxed structure and formation energy", "method": {"name": "r²SCAN+rVV10", "program": "dft", "known_error": "On molecular and organic crystals with hydrogen in our tests, none with a Hubbard U, it put 14 formation energies 0.1 eV per atom below their measured enthalpies, and made volumes 5% too small, on average. Its competing phases and elements may have used any of our builds. Put on one zero, their energies agreed within 0.13 meV per atom in nine of ten, but about one magnetic run in fifty ended in another state."}, "notes": ["A learned potential took the relaxation's first steps, and DFT finished it. No distortion of lower symmetry was looked for, except any that an order of spins or orbitals brings, so the crystal may be unstable against one.", "The hull is built from a list of measured and predicted phases of these elements, in the same method. Most of those were relaxed by a learned potential and then loosely by DFT, which in a few left the potential's cell as it was.", "The formation energy leaves out zero-point energy, which matters with so much hydrogen.", "The cohesive energy is relative to free atoms, and not to free molecules.", "An organic compound can lie far above the hull and still keep, since its bonds change only over high barriers.", "The groups are judged by their atoms' distances, and leave out bonds to metals.", "A label such as C1 counts that element's sites, in the structure's order.", "The formation energy is relative to graphite, H₂ molecules, O₂ molecules, N₂ molecules and F₂ molecules.", "Our list of phases has no other structure of this formula, so none was compared.", "In a crystal of molecules, the gap in r²SCAN+rVV10 was typically 35 to 45% narrower than by G₀W₀ in our tests."], "values": {"formation_energy_eV_per_atom": -0.305, "energy_above_hull_meV_per_atom": 407, "cohesive_energy_eV_per_atom": 5.1, "band_gap_eV": 2.21, "gap_is_direct": false, "least_direct_gap_eV": 2.28, "density_g_per_cm3": 1.76, "volume_Å3_per_atom": 9.67, "magnetic_order": "none", "covalent_groups_of_non_metals_per_formula_unit": {"C15H9F5N2O": 1}, "dimensions_of_bonding": 0, "is_polar": false, "nearest_neighbours_Å": {"C–H": 1.08, "C–N": 1.29, "C–F": 1.33, "C–O": 1.35, "C–C": 1.37}, "neighbours": {"C1, C4, C5 and C9": "1 H at 1.08 to 1.09 Å and 2 C at 1.37 to 1.41 Å (C–C–C 119 to 121°)", "C2, C3, C6, C7 and C11": "1 F at 1.33 Å and 2 C at 1.38 to 1.40 Å", "C8 and C10": "3 C at 1.40 to 1.45 Å", "C12": "1 O at 1.35 Å and 2 C at 1.40 Å", "C13 and C14": "1 H at 1.09 Å, 1 N at 1.29 Å and 1 C at 1.44 to 1.45 Å (N–C–C 122°)", "C15": "3 H (1 at 1.08 and 2 at 1.09 Å) and 1 O at 1.43 Å", "H1, H2, H3, H4, H5, H6, H7, H8 and H9": "1 C at 1.08 to 1.09 Å", "O": "2 C at 1.35 and 1.43 Å (118° apart)", "N1 and N2": "1 C at 1.29 Å and 1 N at 1.38 Å (C–N–N 112°)", "F1, F2, F3, F4 and F5": "1 C at 1.33 Å"}, "lowest_mixture_of_other_formulas": [{"formula": "C", "share_of_atoms": 0.453}, {"formula": "NH4(HF)3F", "space_group": "R3c", "share_of_atoms": 0.438, "formation_energy_eV_per_atom": -1.365, "structure_is_from": "the Materials Project"}, {"formula": "CO2", "space_group": "Pa-3", "share_of_atoms": 0.047, "formation_energy_eV_per_atom": -1.384, "structure_is_from": "the Materials Project"}, {"formula": "NH4HF2", "space_group": "Pmna", "share_of_atoms": 0.042, "formation_energy_eV_per_atom": -1.183, "structure_is_from": "the Materials Project"}, {"formula": "N2", "space_group": "P4_2/mnm", "share_of_atoms": 0.021, "formation_energy_eV_per_atom": -0.047, "structure_is_from": "the Materials Project"}], "energy_above_that_mixture_meV_per_atom": 407}, "structure": {"cell": {"a": 6.752, "b": 8.872, "c": 10.58, "alpha": 99.31, "beta": 90.76, "gamma": 97.96}, "sites": [["C", "2i", 0.0104, 0.302, 0.4675], ["C", "2i", 0.0373, 0.5651, 0.1978], ["C", "2i", 0.0649, 0.7334, 0.9292], ["C", "2i", 0.0815, 0.9776, 0.6989], ["C", "2i", 0.1008, 0.0577, 0.369], ["C", "2i", 0.1191, 0.3127, 0.1345], ["C", "2i", 0.1478, 0.479, 0.865], ["C", "2i", 0.1504, 0.1976, 0.4525], ["C", "2i", 0.1704, 0.7306, 0.5993], ["C", "2i", 0.1761, 0.4621, 0.2023], ["C", "2i", 0.2008, 0.6294, 0.9278], ["C", "2i", 0.2174, 0.8712, 0.6834], ["C", "2i", 0.3387, 0.2313, 0.5239], ["C", "2i", 0.3667, 0.4981, 0.2727], ["C", "2i", 0.4614, 0.0393, 0.8236], ["H", "2i", 0.0477, 0.4084, 0.5345], ["H", "2i", 0.1173, 0.0868, 0.7622], ["H", "2i", 0.2056, 0.9746, 0.3582], ["H", "2i", 0.2779, 0.6496, 0.5881], ["H", "2i", 0.3602, 0.0617, 0.902], ["H", "2i", 0.3912, 0.9681, 0.1379], ["H", "2i", 0.4398, 0.1441, 0.5125], ["H", "2i", 0.4582, 0.4052, 0.2686], ["H", "2i", 0.4717, 0.1322, 0.7664], ["O", "2i", 0.3977, 0.8928, 0.7455], ["N", "2i", 0.3907, 0.3613, 0.5996], ["N", "2i", 0.4255, 0.6318, 0.3401], ["F", "2i", 0.0814, 0.7128, 0.2504], ["F", "2i", 0.111, 0.8766, 0.9931], ["F", "2i", 0.2455, 0.2092, 0.1288], ["F", "2i", 0.2709, 0.3752, 0.8716], ["F", "2i", 0.3767, 0.6715, 0.9902]], "relaxed_in": "r²SCAN+rVV10", "before_relaxation": {"source": "a measured one from the Crystallography Open Database", "space_group": "P-1", "cell": {"a": 6.882, "b": 8.956, "c": 11.036, "alpha": 98.76, "beta": 92.37, "gamma": 98.66}, "sites": [["C", "2i", 0.0146, 0.3021, 0.4671], ["C", "2i", 0.0375, 0.5629, 0.1997], ["C", "2i", 0.0616, 0.728, 0.9277], ["C", "2i", 0.079, 0.9733, 0.6954], ["C", "2i", 0.101, 0.0627, 0.3725], ["C", "2i", 0.118, 0.3175, 0.1372], ["C", "2i", 0.1422, 0.4802, 0.8642], ["C", "2i", 0.1522, 0.1992, 0.4534], ["C", "2i", 0.1635, 0.7312, 0.5996], ["C", "2i", 0.1744, 0.4641, 0.2047], ["C", "2i", 0.1944, 0.6266, 0.9278], ["C", "2i", 0.2132, 0.8699, 0.6813], ["C", "2i", 0.3406, 0.2341, 0.5242], ["C", "2i", 0.3642, 0.4999, 0.2761], ["C", "2i", 0.4585, 0.0353, 0.8212], ["H", "2i", 0.05, 0.408, 0.531], ["H", "2i", 0.115, 0.08, 0.758], ["H", "2i", 0.204, 0.982, 0.362], ["H", "2i", 0.266, 0.65, 0.589], ["H", "2i", 0.356, 0.053, 0.891], ["H", "2i", 0.398, 0.965, 0.136], ["H", "2i", 0.44, 0.151, 0.515], ["H", "2i", 0.458, 0.413, 0.273], ["H", "2i", 0.466, 0.127, 0.767], ["O", "2i", 0.3928, 0.8904, 0.7422], ["N", "2i", 0.3914, 0.3618, 0.5982], ["N", "2i", 0.4221, 0.6311, 0.342], ["F", "2i", 0.0806, 0.7095, 0.2556], ["F", "2i", 0.1079, 0.8697, 0.9922], ["F", "2i", 0.2435, 0.2157, 0.1326], ["F", "2i", 0.2665, 0.3785, 0.8697], ["F", "2i", 0.3689, 0.6699, 0.9906]]}}, "measured": ["Measured at 293 K: a = 6.882 Å, b = 8.956 Å, c = 11.036 Å, α = 98.76°, β = 92.37° and γ = 98.66° (Lewis et al., Acta Crystallographica C, 1999; COD 2008565). The relaxed volume is 6.7% smaller. In the measured cell, the relaxed fractional coordinates put every atom but H within 0.07 Å of its measured place, and every H within 0.14 Å. A measured place of H is often rough, above all where it was found with X-rays, which hardly see H and put it too near the atom that it is bonded to."], "notes_on_the_results": {"notes": ["Its volume ends 7% smaller than in the measured structure from which it began. The calculation leaves out thermal and zero-point expansion.", "The strongest bonds, judged by their lengths, form separate C₁₅H₉ON₂F₅ groups, and the shortest contact between those is H–H at 2.06 Å. Between atoms other than H it is F–F at 2.81 Å.", "No moments survive from a start with parallel spins.", "The band gap is indirect, from the zone-boundary point k = (0, 0.5, −0.5) to a point near k = (0.44, 0.33, −0.56). The least direct gap lies at the zone-boundary point k = (0, 0.5, 0). Here k is in the reciprocal axes of the conventional cell."]}, "run_times": {"relaxation_and_ground_state": ["The learned potential PET-MAD, first guess at the structure, which DFT may not use (64 atoms): 46 s on 4 vCPUs (AMD EPYC).", "r²SCAN+rVV10 single point (64 atoms, 18 k-points, spin-polarised): 17 s on 16 vCPUs (AMD EPYC).", "r²SCAN+rVV10 relaxation, 3 runs (64 atoms): from 13 s (18 k-points, 2 steps) to 45 s (18 k-points, 15 steps) on 16 vCPUs (AMD EPYC), summing to 82 s.", "r²SCAN+rVV10 single point with band energies, 3 runs (64 atoms, 18 k-points): from 26 s (bands at 45 k-points) to 42 s (bands at 96 k-points) on 16 vCPUs, summing to 1.8 min.", "Together these used 57 vCPU-minutes."]}}